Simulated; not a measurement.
{"formula": "CuFeV2O7", "space_group": "C2", "property": "lattice thermal conductivity", "of": {"temperature_K": 600}, "method": {"name": "the phonons' Boltzmann equation with three-phonon, four-phonon and isotope scattering but none by spins, and wave-like tunnelling between branches, on forces from r²SCAN+U", "program": "The DFT code, phono3py 4.13 and FourPhonon 1.3, with our own scripts for the force constants", "known_error": "Our test against measurement left out runs that failed such a check."}, "notes": ["The crystal is taken as perfectly ordered, and any mixing of its elements on one kind of site, as in a solid solution, would usually lower the conductivity, and greatly if their masses differ widely.", "The forces are those of the antiferromagnetic state that was calculated, at 0 K. Heat that the spins carry is left out, and so is their scattering of phonons. That scattering would lower the lattice's part, above all where the spins are disordered. In our test at 300 K, MnF₂, MnO and MnTe, and NiO and Fe₂O₃ with a U, came out at 0.7 to 1.4 times their measured conductivities, but Cr₂O₃ at 3.4 times.", "An element's sites are numbered in the order in which the structure lists them.", "Wavevectors q are in the reciprocal axes of the conventional cell.", "The remaining notes are on the crystal's structure and ground state.", "r²SCAN binds monovalent Cu in oxides too weakly against divalent Cu and the metal, by about 0.1 eV for each Cu atom in our test against measurement. So it makes Cu₂O unstable against CuO and Cu, though the real one is stable.", "In our tests on oxides, the gap in r²SCAN with a U missed measured ones by 0.5 eV on average, and was about as often too wide as too narrow.", "r²SCAN+U can choose the wrong magnetic order, or give one to a crystal that really has none."], "caution": "Some of these results are doubtful; see the notes after them.", "values": {"conductivity_W_per_m_K": null}, "structure": {"cell": {"a": 6.806, "b": 8.171, "c": 4.951, "beta": 105.97}, "sites": [["Cu", "2a", 0, 0, 0], ["Fe", "2a", 0, 0.3726, 0], ["V", "4c", 0.2161, 0.7196, 0.4058], ["O", "2b", 0, 0.7921, 0.5], ["O", "4c", 0.0966, 0.1917, 0.2797], ["O", "4c", 0.158, 0.5353, 0.2584], ["O", "4c", 0.2493, 0.8609, 0.1612]], "relaxed_in": "r²SCAN+U (U = 2.5 eV on Fe and 1 eV on V)", "starting_structure": "a calculated one from the Open Quantum Materials Database"}, "ground_state": {"method": "r²SCAN+U", "program": "dft", "energy_above_hull_meV_per_atom": 12, "magnetic_order": "antiferromagnetic"}, "notes_on_the_results": {"notes": ["The conductivity isn't settled, since the fitted force constants miss the cubic forces by 30.6%, where the limit is 25%. That is a failure of the fit, which in a magnet or a metal can come of the electrons changing their state as the atoms move.", "Its phonons' widths are on average 13.7% of their frequencies, where we trust this perturbation theory only up to 8%. The solution itself came to 1.33 W/(m K), as a mean over directions. That and the figures below may be far off, and count as no values. In our tests, crystals that were too anharmonic mostly came out at 0.4 to 0.9 times their measured conductivities, but CuI at 4 times. The force constants were fitted to the forces in 70 randomly displaced supercells, with Born charges found by perturbation theory with PBEsol+U, on the crystal as relaxed in that, with a U of 3.5 eV on Fe and 2.4 eV on V.", "By direction, the solution came to 1.34 W/(m K) along a, 1.17 along b and 1.46 along c.", "The heat capacity is 3.16 MJ/(m³ K). In displacements as large as classical thermal motion's, the cubic forces are 25% of the harmonic ones. The strongest bonds set that figure, which says little of a loosely held atom. Over all the modes, most of which carry little heat, the phonons' widths are on average 13.7% of their frequencies. Four-phonon collisions make 30% of the scattering of those that carry the heat.", "Half of the heat is carried by phonons below 69 cm⁻¹, and nine tenths below 334, in a spectrum that reaches 916 and whose widest gap runs from 545 to 668. Half is carried by free paths of over 1.5 nm, in modes that hold 1.3% of the heat capacity. Half is carried by phonons that are faster than 2.5 km/s, and half by those that live longer than 0.62 ps. These medians follow whichever modes still carry the heat, so more scattering can raise them.", "By frequency, in steps of 100 cm⁻¹ from zero, the shares of the heat are 64, 16, 7, 6, 1, 0 and 1%, with 5% above 700. By branch, counted from the lowest at each wavevector, the first 6 carry 18, 27, 13, 8, 2 and 3%, and the other 27 together 29%.", "These are the 8 modes with the largest shares of the heat on this mesh of 630 wavevectors, each with its number of equivalent wavevectors, its frequency, speed and lifetime, and their joint share: branch 1 at q = (0, 0, 1/9), ×2, 24 cm⁻¹, 3.5 km/s, 8.7 ps, 3.6%; branch 2 at q = (1/7, 1/5, 0), ×4, 35 cm⁻¹, 3.1 km/s, 5.1 ps, 2.8%; branch 2 at q = (0, 0, 1/9), ×2, 30 cm⁻¹, 3.4 km/s, 6.7 ps, 2.6%; branch 2 at q = (1/7, 0, −1/9), ×2, 30 cm⁻¹, 3.3 km/s, 7.1 ps, 2.6%; branch 1 at q = (0, 1/5, 1/9), ×4, 29 cm⁻¹, 2.8 km/s, 5.1 ps, 2.4%; branch 2 at q = (0, 1/5, 0), ×2, 29 cm⁻¹, 3.5 km/s, 5.0 ps, 2.3%; branch 3 at q = (1/7, 0, 0), ×2, 43 cm⁻¹, 6.3 km/s, 1.7 ps, 2.1%; branch 3 at q = (0, 0, 1/9), ×2, 51 cm⁻¹, 5.8 km/s, 1.9 ps, 2.1%. The modes nearest Γ also stand for the longer waves that the mesh misses, so their shares, and those of the lowest frequencies, depend on the mesh. The four-phonon rates are sampled at random, so the lifetime and share of a mode that is scattered mostly that way can be far off.", "It would be 21% higher without four-phonon scattering, the same with one isotope of each element, and the same by relaxation times, which treat every collision as resisting the flow. Tunnelling between modes gives 59% of it, or 0.79 W/(m K), which is left out of the shares of the heat above. Our own correction for the longest sound waves, which phono3py's mesh samples poorly, gives 6% of the conductivity. In grains of 100 nm, whose walls scatter every phonon, it is 1.29 W/(m K), or 97% as much. That includes 0.79 W/(m K) of tunnelling, which was calculated again with the walls' scattering added to the modes' widths. Of the heat in those grains, tunnelling aside, half is carried below 76 cm⁻¹ and nine tenths below 342, and the lowest three branches carry 55%. With tunnelling, the conductivity within such a grain is 1.31 W/(m K) along a, 1.14 along b and 1.40 along c. Tunnelling isn't calculated again for the mean values without four-phonon scattering and with one isotope of each element, but is held at 0.79 W/(m K).", "By the fitted force constants, the lowest optical mode at Γ is 57 cm⁻¹, with 60% of its kinetic energy on Cu, 27% on O (13% on O3) and 13% on V; and the lowest mode of the waves that double the cell, at q = (1, 0, 1/2), is 55 cm⁻¹, with 93% of its kinetic energy on Cu. A mode can be low because its atoms are heavy, so these shares needn't show which atom is held most loosely.", "At 600 K its phonons are strongly damped. Heat then also shifts their frequencies, which is left out, and can change the value by a third or more.", "A separate calculation of its harmonic spectrum, by frozen waves, found no imaginary mode at its own wavevectors."]}, "run_times": {"this_property": ["Drawing of randomly displaced supercells: 2 s on 4 vCPUs (AMD EPYC).", "r²SCAN+U single point, 74 runs (spin-polarised): from 30 s (88 atoms, 6 k-points) to 11 min (110 atoms, 9 k-points) on 16 vCPUs, summing to 3.4 h.", "PBEsol+U single point, 4 runs (22 atoms, spin-polarised): from 14 s (24 k-points, light settings) to 35 s (36 k-points) on 4 vCPUs (Intel Xeon), summing to 94 s.", "PBEsol+U single point, 2 runs (22 atoms, spin-polarised): 15 s (144 k-points) and 29 s (192 k-points) on 16 vCPUs.", "PBEsol+U search for the lowest filling of the orbitals, 2 runs (22 atoms, 12 k-points, spin-polarised, light settings): 24 to 28 s each on 4 vCPUs (Intel Xeon).", "PBEsol+U relaxation, 2 runs (22 atoms, spin-polarised): 25 s (75 k-points, 2 steps) and 55 s (72 k-points, 10 steps) on 16 vCPUs (Intel Xeon).", "PBEsol+U single point with band energies, 2 runs (22 atoms, 144 k-points, spin-polarised): 22 s (bands at 17 k-points) and 39 s (bands at 163 k-points) on 16 vCPUs.", "PBEsol+U DFPT permittivity and Born charges with their ground state (22 atoms, 144 k-points, further k-points of its own for the field's response, spin-polarised): 3.5 min on 16 vCPUs (Intel Xeon).", "phono3py and FourPhonon, phonon Boltzmann transport with three-phonon scattering and randomly sampled four-phonon processes, after a fit of force constants to given forces (11 atoms, 630 three-phonon q-points): 6.1 min on 16 vCPUs (AMD EPYC).", "Together these used 59 vCPU-hours."]}}